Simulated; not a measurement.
{"formula": "Cu3AsO4", "space_group": "P-43m", "property": "quasiparticle band gap", "method": {"name": "G₀W₀ from HSE06 with the DFT code's correction for the incomplete basis, without phonons or spin–orbit coupling", "program": "The DFT code, with the basis correction from", "known_error": "In our tests on 40 compounds of Cu, G₀W₀ from HSE06 with the basis correction and the self-energy's diagonal alone missed 27 measured band gaps by 0.2 eV on average (by 5% in the median) and by 0.9 at worst, and was too wide in 20 and too narrow in 7. It lay from 0.15 eV above to 0.96 eV above the 13 measured optical gaps, which excitons can lower, and differed from them by 14% in the median. Spin–orbit coupling was included in 1 of those tests."}, "notes": ["The remaining notes are on the crystal's structure and ground state.", "r²SCAN binds monovalent Cu in oxides too weakly against divalent Cu and the metal, by about 0.1 eV for each Cu atom in our test against measurement. So it makes Cu₂O unstable against CuO and Cu, though the real one is stable.", "r²SCAN puts Cu's and Ag's filled d levels too high, so such a compound's gap is typically 0.8 to 1.5 eV too narrow, and can close."], "values": {"band_gap_eV": 1.14, "gap_type": "indirect", "valence_top_at": "M", "conduction_bottom_at": "Γ", "least_direct_gap_eV": 1.58, "least_direct_gap_at": "Γ", "numerical_error_eV": 0.28, "quasiparticle_weight_at_valence_top": 0.7, "quasiparticle_weight_at_conduction_bottom": 0.8, "gap_between_the_same_states_in_HSE06_eV": 0.37, "gap_between_the_same_states_with_bare_exchange_eV": 10.1}, "structure": {"cell": {"a": 4.577}, "sites": [["Cu", "3c", 0, 0.5, 0.5], ["As", "1a", 0, 0, 0], ["O", "4e", 0.2167, 0.2167, 0.2167]], "relaxed_in": "r²SCAN", "starting_structure": "a calculated one from the Open Quantum Materials Database"}, "ground_state": {"method": "r²SCAN", "program": "dft", "energy_above_hull_meV_per_atom": 161, "band_gap_eV": 0.0, "magnetic_order": "none"}, "notes_on_the_results": {"notes": ["On 128 k-points, with the screening and the empty bands cut off at 100 eV, G₀W₀'s gap is an unconverged 0.43 eV between the final edge states. Extrapolating the mesh, from 64 and 128 points, changes that by +0.01 eV. The DFT code's own correction for the incomplete basis, taken from two further runs on that finer mesh, one without it and one with it and with the program's own choice of bands and screening cutoff, changes it by +0.69 eV. The numerical error is about ±0.28 eV, mostly from the basis. The basis's share of that error isn't measured for this crystal, but is taken as 40% of the correction, and at least 0.25 eV.", "The compact d levels of Cu converge very slowly with the basis in GW, so where they form a band edge, the gap rests on the DFT code's correction for that basis, and may be off by a few tenths of an eV.", "As is usual, this G₀W₀ takes only the self-energy's diagonal, and linearises the quasiparticle equation. The weights Z are from the runs without the basis correction.", "The DFT code gives the quasiparticle levels and their correction for the basis, and our own scripts extrapolate them in k-points and interpolate them onto a denser mesh of k-points."]}, "run_times": {"this_property": ["G₀W₀@HSE06 quasiparticle energies with their ground state, 2 runs (8 atoms, 266 bands, 100 eV screening cutoff): 61 s (4×4×4 k-mesh) and 1.7 min (128 k-points) on 4 vCPUs (AMD EPYC).", "r²SCAN single point with band energies (8 atoms, 500 k-points, bands at 10 k-points): 8 s on 4 vCPUs (AMD EPYC).", "G₀W₀@HSE06 quasiparticle energies without the basis correction, with their ground state (8 atoms, 128 k-points, 266 bands, 100 eV screening cutoff): 63 s on 4 vCPUs (Intel Xeon).", "G₀W₀@HSE06 quasiparticle energies with the basis correction, with their ground state (8 atoms, 128 k-points, 195 bands, 100 eV screening cutoff): 66 s on 4 vCPUs (Intel Xeon).", "Together these used 20 vCPU-minutes."]}}